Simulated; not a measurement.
{"formula": "NaTl3Fe2Cl8", "space_group": "C2", "property": "effective masses", "method": {"name": "r²SCAN+U+rVV10 without spin–orbit coupling or phonons, as the bare bands' conductivity masses, averaged over each edge's carriers at 300 K", "program": "The DFT code and BoltzTraP2 26.3.1"}, "notes": ["A carrier's mass is the harmonic mean over directions.", "The distance to the next band is the least at one k-point, among the states within 0.1 eV of the edge.", "Spin–orbit coupling on its heavy atoms can change the masses markedly.", "The moments are held in their order, which a real crystal may have lost at 300 K. Another order, even of nearly the same energy, can halve or double a heavy mass.", "Values are capped at 50 mₑ. A heavier mass is only rough, and the interpolation's noise can make it far too light.", "These masses can depend strongly on the U, and with the same U two codes differed by a quarter in one of our tests. Real carriers in such a crystal may hop as small polarons, which are left out.", "The remaining notes are on the crystal's structure and ground state.", "In our tests on five chlorides and bromides, the gap in r²SCAN with a U was up to 1.5 eV too narrow.", "r²SCAN+U+rVV10 can choose the wrong magnetic order, or give one to a crystal that really has none.", "With a U, an order of the d orbitals can distort a crystal far more than it really does."], "caution": "Some of these results are doubtful; see the notes after them.", "structure": {"cell": {"a": 12.48, "b": 7.013, "c": 8.863, "beta": 90.07}, "sites": [["Na", "2a", 0, 0, 0], ["Tl", "2b", 0, 0.0521, 0.5], ["Tl", "4c", 0.1668, 0.4994, 0.1168], ["Fe", "4c", 0.1702, 0.5071, 0.687], ["Cl", "4c", 0.0605, 0.2838, 0.8142], ["Cl", "4c", 0.1003, 0.7797, 0.7906], ["Cl", "4c", 0.1671, 0.961, 0.1881], ["Cl", "4c", 0.1765, 0.3782, 0.4517]], "relaxed_in": "r²SCAN+U+rVV10 (U = 2.5 eV on Fe)", "starting_structure": "a calculated one from the Alexandria database"}, "values": {"electron_mass_mₑ": "over 50", "electron_masses_by_direction_mₑ": {"along b": 42, "at 26° from [101]": "over 50", "at 7° from [10−1]": "over 50"}, "electron_density_of_states_mass_mₑ": 19, "effective_density_of_conduction_states_at_300_K_per_cm3": 2.1e+21, "distance_to_the_next_conduction_band_of_its_spin_eV": 0.0, "hole_mass_mₑ": "over 50", "hole_masses_by_direction_mₑ": {"along b": 35, "at 21° from c": "over 50", "at 15° from [101]": "over 50"}, "hole_density_of_states_mass_mₑ": 17, "effective_density_of_valence_states_at_300_K_per_cm3": 1.8e+21, "distance_to_the_next_valence_band_of_its_spin_eV": 0.0}, "ground_state": {"method": "r²SCAN+U+rVV10", "program": "dft", "energy_above_hull_meV_per_atom": 66, "magnetic_order": "antiferromagnetic"}, "notes_on_the_results": {"notes": ["Electrons: 42.2 mₑ along b, 79 at 26° from [101] and 600 at 7° from [10−1], with a harmonic mean of 79. Their density-of-states mass, with all bands and valleys, is 19.3 mₑ. At the edge's own wavevector, the next band of its spin lies 0.03 eV higher. Among the states within 0.1 eV of the edge, that vertical distance falls to zero.", "Holes: 34.6 mₑ along b, 140 at 21° from c and 210 at 15° from [101], with a harmonic mean of 74. Their density-of-states mass, with all bands and valleys, is 17.3 mₑ. At the edge's own wavevector, the next band of its spin lies 0.10 eV lower. Among the states within 0.1 eV of the edge, that vertical distance falls to zero.", "The magnetic cell is twice as large as the crystal's primitive cell. That folds the bands, so the next band can be the same one, brought from another wavevector.", "The interpolation failed our checks on a uniform k-mesh of 72 points, so these masses are from one of 225, with any finer points near the band edges.", "The remaining notes are on the crystal's structure and ground state.", "The crystal's relaxation began in space group P-3m1 with 14 atoms in the primitive cell, and didn't keep that symmetry."], "on_the_method": {"known_error": "We have no test on magnets or on bands as narrow as its electrons' and holes', whose masses depend strongly on the functional and the U, and whose real carriers often hop as small polarons."}}, "run_times": {"this_property": ["r²SCAN+U+rVV10 single point with band energies, 11 runs (28 atoms, 60 k-points, spin-polarised): from 51 s (bands at 2 k-points) to 15 min (bands at 320 k-points) on 16 vCPUs, summing to 56 min.", "BoltzTraP2, band interpolation and Boltzmann transport, 2 runs (28 atoms, 16 bands): 3 s (28 irreducible k-points) and 5 s (191 irreducible k-points) on 4 vCPUs (Intel Xeon).", "Together these used 15 vCPU-hours."]}}